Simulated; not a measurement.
{"formula": "AgSnAsS4", "space_group": "Imma", "property": "refractive index and optical absorption", "method": {"name": "r²SCAN by independent particles, moved to HSE06's gap, without excitons, local fields, phonons or spin–orbit coupling", "program": "dft", "known_error": "In our tests on 54 crystals with direct gaps over 1.2 eV, it missed the refractive index measured below the gap by 3% on average, while Abbe numbers were about a quarter too high, and absorption near the edge was often only half the measured."}, "notes": ["The onsets share the error of HSE06's gap. In our tests on 80 compounds of Cu or Ag, HSE06 missed the measured gap by 0.35 eV on average, and was usually too narrow.", "The remaining notes are on the crystal's structure and ground state.", "r²SCAN puts Cu's and Ag's filled d levels too high, so such a compound's gap is typically 0.6 to 1.1 eV too narrow, and can close."], "values": {"refractive_index_at_long_wavelengths": 3.12, "electronic_permittivity": 9.72, "refractive_index_at_589_nm": 3.71, "refractive_index_at_589_nm_by_polarisation": {"along a": 3.69, "along b": 3.72, "along c": 3.73}, "birefringence_at_long_wavelengths": 0.059, "birefringence_at_589_nm": 0.043, "abbe_number": null, "onset_of_direct_absorption_at_1_per_μm_eV": 1.73, "onset_above_band_gap_eV": 0.76, "onset_of_direct_absorption_at_10_per_μm_eV": 2.24, "direct_absorption_at_589_nm_per_μm": 4.6, "efficiency_of_an_ideal_solar_cell_0.5_μm_thick_by_direct_absorption_percent": 13.0}, "structure": {"cell": {"a": 7.584, "b": 7.677, "c": 10.659}, "sites": [["Ag", "4e", 0, 0.25, 0.6339], ["Sn", "4a", 0, 0, 0], ["As", "4c", 0.25, 0.25, 0.25], ["S", "8h", 0, 0.0196, 0.2384], ["S", "8i", 0.2315, 0.25, 0.0051]], "relaxed_in": "r²SCAN", "starting_structure": "a calculated one from the Alexandria database"}, "ground_state": {"method": "r²SCAN", "program": "dft", "energy_above_hull_meV_per_atom": 53, "magnetic_order": "none"}, "notes_on_the_results": {"notes": ["Every transition is moved up by 0.50 eV, which makes the least direct gap 1.42 eV, as in HSE06. The band gap in HSE06 is 0.96 eV, and without phonons nothing is absorbed between the two.", "The transition across r²SCAN's least direct gap, at Γ, is forbidden or nearly so: its Kane energy 2|p|²/m is under 0.01 eV. The first transition at that point whose mean Kane energy is 1 eV or more lies 0.46 eV higher.", "Direct absorption that is under 1 per μm, but can still matter in a thick piece, begins at the least direct gap of 1.42 eV.", "Up to 8 eV, the mean ε₂, smoothed, has peaks of 4.5 at 2.3 eV and 17 at 4.4 eV.", "Light of 589 nm lies above the direct gap, so the index there is the real part of a complex one, which we haven't tested and which can change fast with the wavelength. The mean index doesn't rise from 656 nm to 486, where it is 3.59 and 3.39, so it has no Abbe number.", "Sunlight (AM1.5G) offers 50.2 mA/cm² above the band gap of 0.96 eV, of which a film 500 nm thick on a mirror, with no reflection at its front, absorbs 21.7 by direct transitions. With only the radiative loss of a perfect absorber with that gap, a film's efficiency would be 13.0%. With so indirect a gap a real film also absorbs with a phonon's help, as silicon does, and could be far more efficient."]}, "run_times": {"this_property": ["HSE06 single point with band energies (14 atoms, 48 k-points, bands at 5 k-points): 33 s on 16 vCPUs (AMD EPYC).", "HSE06 single point (14 atoms, 48 k-points): 52 s on 16 vCPUs (AMD EPYC).", "r²SCAN single point with independent-particle optics, 2 runs (14 atoms, 5×5×5 k-mesh): 25 s (1 k-point for the optics, 21 empty bands) and 9.8 min (59 empty bands) on 4 vCPUs (AMD EPYC).", "Together these used 63 vCPU-minutes."]}}